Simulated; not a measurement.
{"formula": "In3AlP4", "space_group": "P-43m", "property": "point defect", "of": {"defect": "In on Al's site"}, "method": {"name": "DD-RSH-CAM supercell at one k-point, with the atoms held where r²SCAN left them after a search in PBEsol, and corrected for its size", "program": "VASP 6.6.1, with our DFT code for the band gap and the permittivities, and pydefect 0.10.1 for the correction", "known_error": "This sort of defect wasn't checked systematically, but donors' levels deeper than 0.1 eV were 0.4 eV from measured ones on average, and anion vacancies' 0.2 eV."}, "notes": ["An electron that might trap itself beside it wasn't sought. Only the nearest neighbours are listed, so longer bonds may be left out.", "The remaining notes are on the crystal's structure and ground state.", "The gap in r²SCAN is typically 20 to 30% too narrow, by our tests."], "structure": {"cell": {"a": 5.793}, "sites": [["In", "3c", 0, 0.5, 0.5], ["Al", "1a", 0, 0, 0], ["P", "4e", 0.2386, 0.2386, 0.2386]], "relaxed_in": "r²SCAN", "starting_structure": "a calculated one from the Alexandria database"}, "values": {"host_band_gap_eV": 2.08, "stable_charges": [0], "transition_levels": []}, "ground_state": {"method": "r²SCAN", "program": "our DFT code", "energy_above_hull_meV_per_atom": 9, "magnetic_order": "none"}, "notes_on_the_results": {"notes": ["Charges from +2 to −2 were calculated, in a supercell of 48 atoms whose images lie 10.0 Å apart. There, at one mean-value k-point, away from Γ, VASP relaxed 13 defect structures with PBEsol, and then, with r²SCAN, the best at each charge that the defect held. A relaxation stops, often at its first step in the second functional, once it is predicted to gain under 4 meV more in the first or 8 meV in the second, and that gain is counted. One that runs out of steps may have up to 50 meV left. The size correction (after Kumagai and Oba) uses a static permittivity of 11.7.", "VASP then ran DD-RSH-CAM on one of the defect's structures and on the perfect cell, with the atoms held. Those are the states that were stable in r²SCAN or might become so, and the hybrid hasn't tested any other charge. The valence-band top is the perfect cell's highest level, moved by r²SCAN's step from its k-point to the true top, and the gap of 2.1 eV is DD-RSH-CAM's by our DFT code. DD-RSH-CAM's share of exact exchange falls from 100% at short range to 11% at long range, which is the inverse of the crystal's electronic permittivity, and is half way between at 0.4 Å.", "The defect is neutral at every Fermi level, with no level found in the gap. No positive state was found to be stable in the gap. No negative state was found to be stable in the gap.", "Counting from the valence-band top, the study from r²SCAN's energies, in HSE06's gap of 2.0 eV, has no level in the gap.", "At a charge of 0, it has 4 P at 2.56 Å, where Al had 4 P at 2.39 Å."]}, "run_times": {"this_property": ["Our DFT code, r²SCAN DFPT permittivity and Born charges with their ground state (8 atoms, 5×5×5 k-mesh, further k-points of its own for the field's response): 28 s on 4 vCPUs (AMD EPYC).", "Our DFT code, RPA@r²SCAN dielectric matrix at one q-point with its ground state (8 atoms, 4 k-points, 811 empty bands, 150 eV screening cutoff): 12 s on 16 vCPUs (AMD EPYC).", "Our DFT code, DD-RSH-CAM single point (8 atoms, 54 k-points): 16 s on 16 vCPUs (AMD EPYC).", "Our DFT code, DD-RSH-CAM's screened stand-in single point with band energies (8 atoms, 54 k-points, bands at 1 k-point): 23 s on 16 vCPUs (AMD EPYC).", "Our DFT code, r²SCAN single point (8 atoms, 54 k-points): 5 s on 4 vCPUs (AMD EPYC).", "Our DFT code, HSE06 single point with band energies (8 atoms, 54 k-points, bands at 1 k-point): 16 s on 16 vCPUs (AMD EPYC).", "Our DFT code, r²SCAN single point with band energies (8 atoms, 5×5×5 k-mesh, bands at 4 k-points): 6 s on 4 vCPUs (AMD EPYC).", "Our DFT code, r²SCAN DFPT Γ-point phonons, permittivity and Born charges with their ground state (8 atoms, 5×5×5 k-mesh, further k-points of its own for the field's response): 20 s on 16 vCPUs (AMD EPYC).", "pydefect, finite-size charge corrections, 13 runs: 2 to 3 s each on 4 vCPUs (AMD EPYC), summing to 28 s.", "Its runs, timed or not, include those on the perfect crystal, and the semilocal search for the defect's structures."]}}